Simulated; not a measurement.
{"formula": "Pd2Sn", "space_group": "P6_3/mmc", "property": "Mössbauer parameters", "of": {"nucleus": "119Sn"}, "method": {"name": "r²SCAN", "program": "dft", "known_error": "In our tests its isomer shifts missed 27 measured ones by 0.12 mm/s on average, and its splittings were typically a quarter off, and too large for tin(II)."}, "notes": ["The parameters are for atoms at rest. Velocities are for the γ ray of 23.87 keV. The splitting has the sign of eQVzz, for the excited level's tabulated quadrupole moment Q of −132 mb (Stone, IAEA, INDC(NDS)-0833, 2021).", "The isomer shift is against CaSnO₃ or SnO₂, from the density at the nucleus by a straight line that is fitted to the measured shifts of 27 sites. How well it ranks similar crystals hasn't been tested.", "Spin–orbit coupling is left out, which can move the gradients at and beside Sn. In our tests it moved some heavy elements' by next to nothing, and Bi's in Bi₂Se₃ by over half."], "caution": "The crystal's structure or ground state is in some doubt; see the notes after the results.", "values": {"sites": {"Sn": {"isomer_shift_mm_per_s": 1.55, "quadrupole_splitting_mm_per_s": -1.06, "Vzz_1e21_V_per_m2": 12.7, "asymmetry": 0, "Vzz_axis": "along c (towards a neighbouring Pd)"}}}, "structure": {"cell": {"a": 4.525, "c": 5.674}, "sites": [["Pd", "2a", 0, 0, 0], ["Pd", "2c", "1/3", "2/3", 0.25], ["Sn", "2d", "1/3", "2/3", 0.75]], "relaxed_in": "r²SCAN", "starting_structure": "a calculated one from the Alexandria database"}, "ground_state": {"method": "r²SCAN", "program": "dft", "energy_above_hull_meV_per_atom": 29, "magnetic_order": "none"}, "notes_on_the_results": {"notes": ["By Löwdin's projections, Sn's valence shell holds 1.35 s and 2.69 p electrons, of which the p orbital along the axis of Vzz holds 0.82 electrons, and the two across it 0.94 each on average. These counts move charge from anions to cations, so they compare only between sites with like neighbours, and to about 0.03 electron. In our tests an imbalance of under 0.2 electron followed the gradient poorly. In a few test crystals an s electron was worth about +3.6 mm/s of shift, and a p electron −0.4.", "The remaining notes are on the crystal's structure and ground state.", "The crystal lies 29 meV per atom above another structure of this formula, one from the Materials Project in space group Pnma."]}, "run_times": {"this_property": ["r²SCAN single point with electric field gradients, 2 runs (6 atoms): 14 s (2,156 k-points) and 48 s (4,860 k-points) on 4 vCPUs.", "r²SCAN single point (6 atoms, 1,089 k-points): 21 s on 4 vCPUs (Intel Xeon).", "Together these used 5.5 vCPU-minutes."]}}